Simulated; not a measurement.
{"series": "Films of LiNi2Ge (space group Fm-3m) with diffuse faces", "what_changes": "the face and the current's direction", "about": "These values are gathered from the members' own records, and the series may have further members that aren't given here. A pair of members is compared in the methods that have both. The methods disagree on it if two put it in opposite orders, each by more than any stated margin, and it's otherwise too close to tell if one is within that margin. Signs are counted likewise. A percentage is null where the mean size is within the margin. Agreement between methods doesn't show that they're right.", "quantities": [{"quantity": "the resistivity at 10 nm and 295 K, in µΩ cm", "methods_and_checks": ["Plane-wave PAW DFT, on perfect crystals, each at its functional's own 0 K lattice. Each film or square line is a flawless single crystal at 295 K, with the bulk's bands, and with walls that are assumed to scatter every electron diffusely. Grain boundaries, liners, surface states and confinement are left out, so the narrowest widths only show that model's limit. It's solved in the relaxation-time approximation, in which each state takes the transport time of the nearest patch of the Fermi surface in the bulk's full Boltzmann solution for scattering by phonons. A mean is over 192 evenly spread orientations, as for long grains in series. This model passed its lab check on elemental metals' films. With diffuse faces the main method differed from 16 measured rises in resistivity of thin single-crystal films, of 6 elemental metals and nearly all from one laboratory, by 39% on average (12 too low), where our limit for passing is 50%, and gave about half of the one magnet's. It differed from 12 less certain values by a factor of 1.5 on average. An earlier study of this model missed a stricter limit on more films. Lines are unchecked. No compound has a firm check. The indices count a conventional cell whose a, b and c are 5.62, 5.62 and 5.62 Å. It came out as an ordered magnet in r²SCAN, and is taken as fully ordered there. Its ordering temperature wasn't calculated. Our search can't find a magnetic order that needs a wider cell, or that is lower only once its own lattice has relaxed. In r²SCAN the program warned of a soft open shell, so its phonons, imaginary ones included, may be artefacts. In r²SCAN the program warned that its electronic state is probably unstable or nearly so, and so its phonons and resistivity may be far off. Whether the real crystal keeps this structure wasn't calculated."], "members": [{"member": "(001), with the current along [110]"}, {"member": "(001), with the current at right angles to [110]"}, {"member": "(110), with the current along [1-10]"}, {"member": "(110), with the current at right angles to [1-10]"}, {"member": "(111), with the current along [10-1]"}, {"member": "(111), with the current at right angles to [10-1]"}]}]}